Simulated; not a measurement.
{"material": "amorphous Si₆₆B₂₅Zr₉ oxynitride with 17% N", "family": "silicate glasses and oxynitrides", "design": {"base": "Si", "second": "Zr", "second_percent": 9, "third": "B", "third_percent": 25, "fourth": null, "fourth_percent": 0, "nitrogen": 17}, "nominal_atomic_percent": {"B": 9.16, "N": 10.77, "O": 52.58, "Si": 24.19, "Zr": 3.3}, "method": "One cell of this glass, which learned potentials quenched from the melt and DFT then relaxed. One cell's values scatter about the glass's. Springs kept the hot anions from pairing. So fast a quench leaves more disorder than a real glass has, and the composition may really crystallise or unmix. VASP then calculated the cells in r²SCAN+rVV10 at one k-point, without spin. A cell counts as relaxed if no force is over 0.15 eV/Å. A learned potential proposes how the ions follow a strain or a field, and directions in which it slides are pinned. That can leave one cell's modulus a fifth too high. The moduli are Voigt's averages, an upper bound. Neighbours are counted within 1.32 times the cation's usual distance to its three nearest anions, and their means are over the cations. The mean bond length averages each kind of bond's median. The formation energy is from the elements' crystals and molecules, whose runs had their own cutoff and k-meshes, with no correction. The electrons' responses are plain r²SCAN's. The spectrum is of independent electrons on a finer mesh, with the empty bands raised by HSE06's shift. Tauc's line is fitted where α is 30,000 to 200,000 per cm, and no gap is given where it ends well below the cells' lowest transitions. The index is at 633 nm, from ε∞ in a finite field, with that spectrum's dispersion.", "check_against_measurements": {"summary": "Against measurements on dense films and bulk glasses of oxides and oxynitrides, this method's mean error, and its root-mean-square error in a change, were: density 1% low and 5% (45 cases); Young's modulus 18% low and 21% (29 cases); index 1% high and 3% (34 cases); dielectric constant κ 3% low and 37% (76 cases); Tauc gap 13% low and 23% (31 cases, and 1 with no value). Over amorphous materials of all sorts, they were 1% high and 2% for 50 bond lengths, and 1% high and 13% for 53 coordination numbers. No formation energy or thermal conductivity was compared.", "properties": {"density": {"bar": "met", "least_change_taken_as_resolved": "12%"}, "Young's modulus": {"bar": "missed, with an error in a change of 21% (23% among films), against a bar of 11% and 64% for predicting no change", "least_change_taken_as_resolved": "26%"}, "refractive index": {"bar": "missed, with an error in a change of 4.1% among films, against a bar of 3.5% and 19% for predicting no change", "least_change_taken_as_resolved": "7%"}, "dielectric constant κ": {"bar": "missed, with an error in a change of 37% (45% among films), against a bar of 15% and 90% for predicting no change", "least_change_taken_as_resolved": "57%"}, "Tauc gap": {"bar": "missed, with an error in a change of 23%, against a bar of 9% and 39% for predicting no change", "least_change_taken_as_resolved": "26%"}, "mean bond length": {"bar": "missed, with an error in a change of 2.7% among films, against a bar of 2% and 22% for predicting no change", "least_change_taken_as_resolved": "4%"}, "mean coordination number": {"bar": "missed, with an error in a change of 13% (15% among films), against a bar of 10% and 69% for predicting no change", "least_change_taken_as_resolved": "17%"}}}, "caution": "Some of these results are doubtful; see the notes after them.", "atoms_in_the_cell": {"B": 9, "N": 11, "O": 53, "Si": 25, "Zr": 3}, "density_g_per_cm3": 2.517, "youngs_modulus_gpa": 81.596, "mean_coordination": 3.838, "mean_bond_length_angstrom": 1.642, "formation_energy_ev_per_atom": -2.525, "bulk_modulus_gpa": 45.546, "shear_modulus_gpa": 33.958, "failures": [], "structure_from_the_learned_potential": {"cubic_cell_side_angstrom": 11.099, "positions_angstrom": {"B": [[1.504, 3.069, 4.256], [8.303, 4.232, 10.684], [4.518, 3.846, 9.468], [4.097, 0.219, 4.106], [7.727, 1.943, 9.529], [2.768, 3.585, 2.246], [5.67, 7.811, 7.653], [5.424, 7.401, 9.517], [5.064, 2.32, 4.74]], "N": [[6.329, 6.81, 8.511], [1.26, 8.403, 5.219], [5.025, 3.743, 5.117], [0.145, 2.746, 4.524], [8.089, 2.729, 10.662], [4.601, 8.175, 8.637], [10.415, 2.667, 1.235], [1.73, 2.802, 2.84], [7.229, 5.21, 10.594], [8.178, 10.388, 4.054], [8.24, 10.287, 7.297]], "O": [[7.516, 3.96, 3.884], [1.983, 7.133, 2.907], [3.311, 11.085, 2.996], [10.925, 2.663, 9.655], [4.497, 2.591, 9.989], [9.58, 4.672, 10.845], [6.015, 8.394, 6.51], [2.741, 0.22, 0.365], [5.569, 4.187, 8.662], [4.916, 10.371, 4.579], [7.076, 8.159, 3.661], [5.06, 10.8, 0.968], [6.183, 0.578, 6.77], [3.049, 3.608, 0.92], [1.115, 6.848, 7.419], [5.762, 5.986, 4.19], [9.763, 6.074, 6.737], [6.843, 0.765, 9.522], [2.316, 9.272, 9.874], [4.179, 10.807, 8.879], [8.165, 4.689, 8.329], [3.006, 8.974, 1.376], [8.829, 0.274, 0.438], [9.612, 8.239, 4.662], [3.508, 4.473, 3.003], [9.401, 8.81, 2.151], [6.22, 1.766, 4.229], [5.547, 7.281, 10.853], [2.531, 9.279, 7.373], [9.645, 8.885, 9.356], [7.289, 5.246, 6.081], [8.141, 1.984, 8.224], [0.201, 1.786, 7.15], [8.793, 1.705, 4.629], [3.985, 1.49, 4.681], [1.03, 4.651, 10.935], [8.044, 7.955, 0.079], [9.327, 3.521, 6.286], [4.623, 7.497, 2.542], [1.446, 0.63, 9.338], [7.884, 2.017, 2.171], [0.572, 5.929, 4.918], [10.154, 0.195, 8.772], [2.944, 6.336, 0.663], [3.525, 4.76, 9.751], [0.568, 4.263, 6.919], [3.144, 6.125, 5.049], [0.285, 10.117, 0.192], [10.45, 0.768, 2.86], [6.885, 6.336, 1.838], [2.373, 3.61, 5.137], [10.856, 9.16, 7.028], [10.663, 10.701, 5.039]], "Si": [[1.792, 6.91, 4.475], [6.776, 5.252, 8.941], [6.435, 4.696, 4.844], [8.667, 4.878, 6.826], [0.142, 1.379, 8.72], [1.317, 8.374, 6.931], [0.07, 2.248, 2.754], [7.627, 2.362, 3.711], [10.867, 3.018, 6.181], [7.051, 6.735, 0.274], [3.574, 4.577, 4.636], [6.078, 7.031, 3.026], [9.501, 0.324, 4.133], [9.638, 9.886, 8.137], [8.853, 1.824, 0.881], [2.632, 4.881, 0.005], [1.578, 10.586, 10.514], [10.851, 3.655, 10.951], [3.575, 10.473, 1.537], [8.567, 8.848, 3.498], [10.801, 9.124, 5.268], [7.395, 0.549, 7.807], [3.172, 7.434, 1.833], [0.242, 5.774, 6.515], [3.444, 9.375, 8.718]], "Zr": [[9.442, 9.469, 0.231], [6.615, 10.072, 5.564], [4.875, 0.731, 10.348]]}}, "structure_relaxed_by_dft": {"cubic_cell_side_angstrom": 11.103, "positions_angstrom": {"B": [[1.513, 3.07, 4.258], [8.302, 4.242, 10.687], [4.53, 3.841, 9.463], [4.099, 0.226, 4.118], [7.738, 1.95, 9.532], [2.78, 3.587, 2.252], [5.67, 7.814, 7.652], [5.412, 7.403, 9.515], [5.069, 2.324, 4.754]], "N": [[6.318, 6.809, 8.508], [1.254, 8.404, 5.219], [5.039, 3.746, 5.139], [0.151, 2.746, 4.526], [8.09, 2.737, 10.666], [4.601, 8.199, 8.638], [10.421, 2.667, 1.232], [1.728, 2.814, 2.836], [7.228, 5.22, 10.589], [8.178, 10.39, 4.046], [8.245, 10.295, 7.3]], "O": [[7.521, 3.963, 3.896], [1.986, 7.126, 2.905], [3.32, 11.092, 2.998], [10.904, 2.664, 9.653], [4.519, 2.589, 9.998], [9.581, 4.682, 10.858], [6.012, 8.396, 6.502], [2.739, 0.224, 0.379], [5.582, 4.178, 8.65], [4.915, 10.379, 4.601], [7.079, 8.158, 3.64], [5.073, 10.796, 0.97], [6.192, 0.588, 6.768], [3.076, 3.62, 0.925], [1.134, 6.85, 7.415], [5.771, 5.992, 4.201], [9.777, 6.078, 6.754], [6.854, 0.754, 9.516], [2.318, 9.29, 9.88], [4.173, 10.835, 8.874], [8.175, 4.685, 8.34], [3.008, 8.976, 1.369], [8.828, 0.277, 0.435], [9.604, 8.239, 4.669], [3.532, 4.46, 3.02], [9.419, 8.812, 2.15], [6.224, 1.769, 4.232], [5.53, 7.274, 10.852], [2.521, 9.296, 7.378], [9.648, 8.868, 9.362], [7.303, 5.26, 6.091], [8.154, 1.99, 8.222], [0.192, 1.78, 7.155], [8.8, 1.703, 4.632], [3.985, 1.499, 4.687], [1.039, 4.637, 10.932], [8.005, 7.987, 0.094], [9.332, 3.528, 6.286], [4.62, 7.495, 2.543], [1.445, 0.647, 9.355], [7.895, 2.022, 2.177], [0.576, 5.926, 4.922], [10.161, 0.178, 8.783], [2.936, 6.337, 0.655], [3.53, 4.753, 9.744], [0.57, 4.256, 6.922], [3.15, 6.131, 5.054], [0.281, 10.132, 0.198], [10.452, 0.77, 2.857], [6.873, 6.32, 1.835], [2.379, 3.612, 5.146], [10.857, 9.157, 7.032], [10.66, 10.704, 5.041]], "Si": [[1.796, 6.913, 4.478], [6.778, 5.256, 8.935], [6.444, 4.702, 4.859], [8.678, 4.883, 6.839], [0.132, 1.377, 8.725], [1.316, 8.381, 6.928], [0.075, 2.248, 2.754], [7.632, 2.364, 3.718], [10.868, 3.011, 6.18], [7.036, 6.739, 0.274], [3.586, 4.579, 4.655], [6.076, 7.026, 3.024], [9.502, 0.322, 4.127], [9.634, 9.876, 8.145], [8.857, 1.831, 0.88], [2.641, 4.877, 11.101], [1.578, 10.602, 10.526], [10.851, 3.656, 10.954], [3.584, 10.474, 1.541], [8.57, 8.848, 3.493], [10.8, 9.126, 5.266], [7.402, 0.553, 7.816], [3.171, 7.435, 1.826], [0.25, 5.771, 6.522], [3.443, 9.394, 8.719]], "Zr": [[9.442, 9.471, 0.23], [6.625, 10.076, 5.574], [4.888, 0.729, 10.352]]}}, "notes_on_the_results": {"known_limit": "Over the 6 cells of amorphous Si₆₆B₂₅Zr₉ oxynitride with 17% N, 5 of the 55 B atoms have only two neighbours. The learned potential's fast quench often leaves such atoms, so boron's coordination here, and the properties that depend on it, needn't be a real glass's."}, "run_times": ["melt and quench on the learned potential PET-MAD-S 1.6 (with VASP's single points, to correct its pressure), 6 runs (98 to 101 atoms): 3,275 to 4,427 s each on 4 vCPUs (Intel Xeon).", "r²SCAN+rVV10 relaxation in VASP, 6 runs (98 to 101 atoms): 229 to 581 s each on 16 vCPUs (AMD EPYC, Intel Xeon).", "r²SCAN response to a field in VASP, 4 runs (98 to 101 atoms): 1,286 to 1,921 s each on 16 vCPUs (AMD EPYC).", "r²SCAN+rVV10 force constants in VASP, 4 runs (98 to 101 atoms): 516 to 944 s each on 16 vCPUs (AMD EPYC).", "r²SCAN+rVV10 elastic constants in VASP, 6 runs (98 to 101 atoms): 660 to 1,327 s each on 16 vCPUs (AMD EPYC, Intel Xeon).", "HSE06 levels in VASP, 4 runs (98 to 101 atoms): 105 to 268 s each on 16 vCPUs (AMD EPYC, Intel Xeon).", "r²SCAN optical spectrum in VASP, 4 runs (98 to 101 atoms): 507 to 776 s each on 16 vCPUs (AMD EPYC, Intel Xeon).", "r²SCAN response to a field in VASP (again, by damped steps, as the Born charges had missed their sum rule), 2 runs (98 to 101 atoms): 1,745 to 2,702 s each on 16 vCPUs (AMD EPYC)."]}